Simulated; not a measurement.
{"formula": "IrPTe", "space_group": "Pbca", "property": "electronic permittivity and Born charges", "method": {"name": "HSE06 perturbation theory, with the ions held, on the structure from r²SCAN", "program": "dft", "known_error": "In our tests of HSE06 on 19 crystals without moments, the electronic permittivity was typically 2% from the measured one, and at worst 35% too low."}, "notes": ["Those differ slightly, which adds to the error of any difference between the runs, and can by itself fail a check.", "The structure's stability wasn't tested in HSE06.", "The values leave out spin–orbit coupling.", "The remaining notes are on the crystal's structure and ground state.", "A real form can lie above another if it is made at high pressure or temperature. DFT can also misrank two forms, as r²SCAN puts rutile above anatase, and hcp Co above bcc."], "caution": "Some of these results are doubtful; see the notes after them.", "structure": {"cell": {"a": 6.069, "b": 6.089, "c": 12.305}, "sites": [["Ir", "8c", 0.0209, 0.174, 0.1418], ["P", "8c", 0.123, 0.5455, 0.1898], ["Te", "8c", 0.1197, 0.2112, 0.9271]], "relaxed_in": "r²SCAN", "starting_structure": "a calculated one from the Materials Project"}, "values": {"electronic_permittivity": null, "refractive_index": null, "principal_refractive_indices": null, "birefringence": null, "reflectance_below_the_gap": null, "electronic_polarisability_Å3_per_formula_unit": null, "electronic_permittivity_tensor": null, "born_charges_e": null}, "ground_state": {"method": "r²SCAN", "program": "dft", "energy_above_hull_meV_per_atom": 36, "magnetic_order": "none"}, "notes_on_the_results": {"notes": ["The numbers that follow are only as calculated, and are too unsure to count as results. The response to a field didn't converge with the k-points of our usual mesh, and no finer one was run.", "Electronic permittivity ε∞, with the ions held: 14.32 along a, 13.62 along b and 16.34 along c, with a mean of 14.76. Well below the gap and above the vibrations, the mean gives a refractive index of 3.842, and the birefringence is 0.352.", "Born charges in e, as means over directions: Ir −3.98 (principal values −4.59, −3.78 and −3.57), P +2.70 (principal values +2.00, +2.41 and +3.69), Te +1.28 (principal values +0.88, +1.23 and +1.73).", "Where the gap without exact exchange is narrow or closed, as it is here, HSE06's electronic permittivity can be far off.", "The remaining notes are on the crystal's structure and ground state.", "Another structure of this formula, one built by analogy with a form of IrAsTe, in space group P2_13, lies 28 meV per atom below the crystal.", "Without spin–orbit coupling, a narrow gap in r²SCAN of a compound of Sb, Te, Hg or Tl can be too wide as well as too narrow."]}, "run_times": {"this_property": ["HSE06 single point (24 atoms, 18 k-points): 30 s on 16 vCPUs (Intel Xeon).", "HSE06 DFPT permittivity and Born charges with their ground state (24 atoms, 18 k-points): 29 min on 32 vCPUs (Intel Xeon).", "r²SCAN DFPT permittivity and Born charges with their ground state (24 atoms, 18 k-points): 2.0 min on 16 vCPUs (AMD EPYC).", "r²SCAN DFPT permittivity and Born charges with their ground state (24 atoms, 48 k-points, further k-points of its own for the field's response): 3.0 min on 16 vCPUs (AMD EPYC).", "Together these used 17 vCPU-hours."]}}